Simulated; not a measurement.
{"formula": "Y4Cu3Ag", "space_group": "Pmmm", "property": "Bader charges", "method": {"name": "r²SCAN, with Bader's analysis of the density", "program": "our DFT code", "known_error": "In our tests on over 100 crystals, our DFT code's and VASP's mean charges of an element differed by 0.01 e in the median, and by about 0.3 e at most, in perchlorates, where our DFT code's match a calculation with all the electrons."}, "notes": ["Sites are numbered by element in the order of the structure's list, and are given only where an element's atoms differ by 0.05 e or more.", "A Bader charge is not an oxidation state: in a salt it's usually smaller, and in an alloy it also counts how the atoms share the space.", "Our own script averages the atoms' charges, and gives any maximum of the density on a bond between two like atoms of a non-metal or metalloid to those atoms.", "Electrons between the atoms, as in an electride, count as an atom's unless the density has a maximum there."], "structure": {"cell": {"a": 3.507, "b": 4.967, "c": 9.903}, "sites": [["Y", "1a", 0, 0, 0], ["Y", "1c", 0, 0, 0.5], ["Y", "2r", 0, 0.5, 0.2409], ["Cu", "1f", 0.5, 0.5, 0], ["Cu", "2s", 0.5, 0, 0.2494], ["Ag", "1h", 0.5, 0.5, 0.5]], "relaxed_in": "r²SCAN", "starting_structure": "a calculated one from the Alexandria database"}, "values": {"mean_charges_e": {"Y": 1.53, "Cu": -1.52, "Ag": -1.57}, "charges_of_unlike_sites_e": {"Cu1": -1.58, "Cu2": -1.49}, "mean_basin_volumes_Å3": {"Y": 16.9, "Cu": 25.5, "Ag": 28.6}}, "ground_state": {"method": "r²SCAN", "program": "our DFT code", "energy_above_hull_meV_per_atom": 25, "magnetic_order": "none"}, "run_times": {"this_property": ["Our DFT code, r²SCAN single point with Bader charges (8 atoms, 512 k-points): 33 s on 4 vCPUs (AMD EPYC)."]}}